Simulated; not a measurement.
{"formula": "MgP2O6", "space_group": "C2/c", "property": "point defect", "of": {"defect": "N on O's site", "site": ["O", "8f", 0.0759, 0.1072, 0.1517]}, "method": {"name": "r²SCAN supercell at one k-point, searched from several starting structures in PBEsol, relaxed in VASP, given its energies by single points in our DFT code, corrected for its size, and set against HSE06's band edges", "program": "VASP 6.6.1 for the supercells' structures, with our DFT code for their energies, our DFT code for the band edges and the permittivity, and pydefect 0.10.1 for the correction", "known_error": "Twenty-four acceptors' levels were 0.26 eV from measured ones on average, and mostly too deep; formation energies were 0.5 eV off for Schottky and Frenkel pairs, nearly all in halides, and a like calculation of neutral oxygen vacancies was 0.8 eV off. All those tests but the oxygen vacancies' had VASP's energies for the supercells, and not our DFT code's. The cells weren't relaxed again in our DFT code, which would usually change the energies only slightly. A capture's relaxation and emission peak are more sensitive to that."}, "notes": ["Each charge's spin was chosen at a k-point that splits degenerate levels, and in PBEsol unless another came close there, so a higher one may be the true one. Only the nearest neighbours are listed, so longer bonds may be left out. HSE06 often makes so wide a gap too narrow, by a few tenths of an eV or, in the widest, by over 2 eV, so levels may lie further from one edge or both than is given, and one just inside the true gap may be missed. The edges' error also passes into the formation energies of charged states, and of those with a shallow or localised carrier.", "The remaining notes are on the crystal's structure and ground state.", "The gap in r²SCAN is typically 20 to 30% too narrow, by our tests."], "caution": "Some of these results are doubtful; see the notes after them.", "values": {"host_band_gap_eV": 7.74, "stable_charges": [0, -1], "further_charges_may_be_stable": true, "transition_levels": [{"charges": "0/-1", "above_valence_band_eV": 2.49, "below_conduction_band_eV": 5.25}], "formation_energy_with_fermi_level_at_valence_band_top_eV": {"0": 2.52, "-1": 5.01}, "formation_energy_with_fermi_level_in_mid_gap_eV": 1.14, "growth_for_these_energies": {"favours_the_defect": "most", "chemical_potentials_from_elements_at_0_K_eV": {"N": -1.03, "O": -3.23}, "in_equilibrium_with": ["N₂ gas at 1000 K and 1 bar", "elemental P", "solid Mg₂P₂O₇ from the Materials Project"]}, "unpaired_electrons": {"0": 1, "-1": 0}, "capture_of_a_carrier": {"charge_before": 0, "captures": "electron", "zero_phonon_line_eV": 5.25, "relaxation_energy_eV": 1.4, "mean_phonon_energy_meV": 98, "huang_rhys_factor": 14.3, "classical_barrier_to_nonradiative_capture_eV": 2.63, "emission_peak_if_radiative_eV": 3.84, "emission_width_at_300_K_eV": 0.89}}, "structure": {"cell": {"a": 11.749, "b": 8.261, "c": 9.982, "beta": 119.04}, "sites": [["Mg", "4c", 0.25, 0.25, 0], ["Mg", "4e", 0, 0.5526, 0.25], ["P", "8f", 0.0088, 0.2383, 0.4768], ["P", "8f", 0.1972, 0.0096, 0.6967], ["O", "8f", 0.0289, 0.3809, 0.4033], ["O", "8f", 0.0493, 0.2588, 0.9185], ["O", "8f", 0.0759, 0.1072, 0.1517], ["O", "8f", 0.1444, 0.146, 0.5665], ["O", "8f", 0.2016, 0.4191, 0.8246], ["O", "8f", 0.2333, 0.0795, 0.8474]], "relaxed_in": "r²SCAN", "starting_structure": "a calculated one from the Materials Project"}, "ground_state": {"method": "r²SCAN", "program": "our DFT code", "energy_above_hull_meV_per_atom": 0, "magnetic_order": "none"}, "notes_on_the_results": {"notes": ["Charges from +1 to −1 were calculated, in a supercell of 108 atoms whose images lie 10.0 Å apart. There, at one mean-value k-point, away from Γ, VASP relaxed eleven defect structures with PBEsol, and then, with r²SCAN, the best at each charge that the defect held. A relaxation stops, often at its first step in the second functional, once it is predicted to gain under 4 meV more in the first or 8 meV in the second, and that gain is counted. One that runs out of steps may have up to 50 meV left. The size correction (after Kumagai and Oba) uses a static permittivity of 4.6 to 6.0 by axis. Of three sites it is on the one that is lowest at a charge of −1, by 1.39 and 2.03 eV in PBEsol. Its other charges were started only there, and on another site its levels may differ. Of the six sites that O has, only three were calculated.", "Aligned by the mean electrostatic potential, HSE06's valence-band top lies 0.87 eV below r²SCAN's, and its conduction-band bottom 0.35 eV above r²SCAN's, whose gap is 6.52 eV with the supercell's settings. Unless it is said below, a deep level stays put while those edges move, so its depth changes by that edge's shift.", "The formation energies and levels are from single points in our DFT code with r²SCAN, at the same k-point, on the structures that VASP relaxed: the perfect cell's and the defect's at charges of +1, 0 and −1. The elements' energies are our DFT code's too, as the chemical potentials are. The structures, the spins, the orbitals that decide which states count and the relaxation that follows a capture are VASP's. So are r²SCAN's own gap and band edges above, and the energy by which the perfect crystal traps a carrier, which therefore compares only roughly with the energies here.", "At a charge of −1, it has 2 P at 1.57 Å, where O had 2 P at 1.60 Å. At a charge of 0, with one unpaired electron and 65% of the atoms' spin on one N, it has 2 P at 1.64 Å, where O had 2 P at 1.60 Å. At a charge of +1, with two unpaired electrons and 57% of the atoms' spin on one N, it has 2 P at 1.69 Å, where O had 2 P at 1.60 Å.", "At a charge of 0 the defect can capture an electron from the conduction-band bottom, which frees 5.25 eV. The atoms then move, by 1.7 amu^½ Å in mass-weighted distance, and give 1.40 eV to phonons, so the emission peaks at 3.84 eV. Of that relaxation, 0.40 eV is the correction for the cell's size, mostly for the ions' polarisation beyond it. The motion and its forces are only those within the cell. By the forces that set off that motion, the phonons' mean energy is 98 meV, and so the Huang–Rhys factor is 14. That makes the band 0.88 eV wide at half its height in the cold, and 0.89 eV at 300 K. The two states' parabolas cross 2.6 eV up, which is the classical barrier to capture without light. Any error in HSE06's gap passes into these energies. Stiff modes rule the phonons' mean energy, so the Huang–Rhys factor is a lower bound. The electron is taken from its band's edge, though by this method it first traps itself in this crystal, by 1.69 eV, which would lower the zero-phonon line by as much. In our tests in GaN, this method's emission peaks were 0.15 to 0.9 eV too low.", "At a charge of +1, but for the move of the valence-band top to HSE06's, holes are bound hardly more deeply than in the perfect crystal, if at all, and may lie on the host. So that charge isn't counted. Whether a charge more positive than 0 is stable isn't known, since that turns on an energy that this method can't give.", "These numbers aren't settled, and are only for information. With the Fermi level at the valence-band top, the formation energy came out at 1.82 eV at a charge of +1. Counted from the valence-band top, the runs put the level (+1/0) at 0.70 eV.", "N₂ and O₂ are taken as no richer than at 1000 K and 1 bar, and all else is at 0 K. With the Fermi level less than 2.73 eV below the conduction-band bottom its energy is below zero, so it would form until it had pushed the Fermi level back.", "Another form of this crystal is 2 meV per atom lower, so this one may be unstable to a distortion that this supercell can't hold."]}, "run_times": {"this_property": ["Our DFT code, r²SCAN single point, 5 runs: from 37 s (36 atoms, 30 k-points) to 2.4 min (108 atoms, 1 k-point, spin-polarised, charged cell) on 4 vCPUs, summing to 6.6 min.", "Our DFT code, HSE06 single point with band energies (36 atoms, 16 k-points, bands at 1 k-point): 1.8 min on 16 vCPUs (AMD EPYC).", "Our DFT code, r²SCAN single point with band energies (36 atoms, 48 k-points, bands at 4 k-points): 10 s on 16 vCPUs (AMD EPYC).", "Our DFT code, r²SCAN DFPT Γ-point phonons, permittivity and Born charges with their ground state (36 atoms, 30 k-points, further k-points of its own for the field's response): 94 s on 16 vCPUs (AMD EPYC).", "pydefect, finite-size charge corrections, 13 runs: 2 to 4 s each on 4 vCPUs, summing to 35 s.", "Its runs, timed or not, include those on the perfect crystal, and any on an element, but not those behind its hull of competing phases."]}}